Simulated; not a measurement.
{"formula": "Sr2CaZn6", "space_group": "P6/mmm", "property": "orbital make-up of the electronic states", "method": {"name": "r²SCAN, with Löwdin's projections of the states", "program": "our DFT code", "known_error": "In our tests on 61 crystals, our DFT code and VASP agreed within 0.05 eV on a centre and 1 point on a share nine times in ten, but another choice of orbitals often changes a share by 10 to 60% of itself, and typically moves a centre by 0.1 eV, or by 0.3 for an early metal's d and 0.7 for a metal's p."}, "notes": ["Our DFT code projects the states on free atoms' orbitals, made orthogonal by Löwdin's method, and our own script averages over energy, so counts and shares are approximate.", "A shell's centre is the mean energy of the middle 80% of its filled states, over all its element's atoms, and its marks are the means around their 10% and 90% points. Its count includes its share of the bonds, so a formally empty shell has one too.", "In our tests against measurement (in arXiv:1505.05245 and arXiv:2007.11150), r²SCAN put the d states of Zn and Cd 1.6 to 3.2 eV too high.", "Energies are from the Fermi level, and states are counted down to −17 eV. A shell may have gaps between its marks, so its centre is a mean and needn't be a level. Weight in a distant band can pull a mark far out, and the centre too.", "Densities of states are of both spins, and are converged to about 5%, except beside narrow peaks and in dips. Those at the Fermi level are averaged over about 0.1 eV, so beside a steep edge they take in its tail.", "The empty d shells of Sr and Ca are projected on for the shares, and not for the counts.", "The d shells of Sr and Ca are wide enough to take in part of the neighbours' states, so their weight at the Fermi level can be too high."], "caution": "Some of these results are doubtful; see the notes after them.", "structure": {"cell": {"a": 7.702, "c": 4.202}, "sites": [["Sr", "2c", "1/3", "2/3", 0], ["Ca", "1a", 0, 0, 0], ["Zn", "6k", 0.3293, 0, 0.5]], "relaxed_in": "r²SCAN", "starting_structure": "a calculated one from the Alexandria database"}, "values": {"filled_shells": {"Zn 3d": {"electrons_per_atom": 10.0, "centre_eV": -7.35, "lower_mark_eV": -7.7, "upper_mark_eV": -7.0}}, "states_at_the_fermi_level_per_eV_per_atom": 0.67, "mean_states_per_eV_per_atom_in_ranges_from_the_fermi_level": {"−1.5 to 0 eV": 0.47, "−0.3 to 0 eV": 0.65, "0 to 0.3 eV": 0.63, "0 to 1.5 eV": 0.59}, "shares_at_the_fermi_level_percent": {"Sr 4d": 33, "Ca 3d": 11, "Zn 3d": 1, "the rest": 55}, "states_at_the_fermi_level_per_eV_per_atom_of_its_element": {"Sr 4d": 1.0, "Ca 3d": 0.69, "Zn 3d": 0.006}}, "ground_state": {"method": "r²SCAN", "program": "our DFT code", "energy_above_hull_meV_per_atom": 18, "magnetic_order": "none"}, "repeats": [{"of": "the analysis of the shells", "report": ["Our own script projected VASP's r²SCAN states of our DFT code's structure on free atoms' orbitals, made orthogonal by Löwdin's method, so counts and shares are approximate.", "Filled states per atom, of the shells that this analysis covers, with their centre, and in brackets their mean energies around the 10% and the 90% mark: Zn 3d, 10.0 electrons at −7.36 eV (−7.73 to −7.00).", "Energies are from the Fermi level, and states are counted down to −17 eV. A shell may have gaps between its marks, and a little weight in a distant band can pull either one far out."]}, {"of": "the analysis of the Fermi level", "report": ["Our own script projected VASP's r²SCAN states of our DFT code's structure on free atoms' orbitals, made orthogonal by Löwdin's method, so counts and shares are approximate.", "States at the Fermi level, per eV and per atom of each element: Sr 4d 0.963, Ca 3d 0.661 and Zn 3d 0.006. So the states there are 33% Sr 4d, 11% Ca 3d, 1% Zn 3d and 55% in other orbitals. The d shells of Sr and Ca are wide enough to take in part of their neighbours' states, so their shares can be too high.", "All the states, of both spins, per eV and atom: 0.642 at the Fermi level. Below it they average 0.647 over 0.3 eV and 0.472 over 1.5 eV, and above it 0.626 and 0.588.", "Within 1.5 eV of the Fermi level, and averaged over about 0.1 eV, that density is highest (0.66) at −0.15 eV. It is lowest (0.29) at the lower end of that range."]}], "notes_on_the_results": {"notes": ["Within 1.5 eV of the Fermi level the density of states, per eV and atom and averaged over about 0.1 eV, is highest (0.67) at the Fermi level. Within 1.5 eV of the Fermi level it is lowest (0.29) at the lower end of that range.", "The rest of the states lies in shells that aren't named, such as most elements' outer s, or in no orbital, as between the atoms. At the Fermi level it is so large that the named shells are a poor description. Most metals' empty p shells aren't projected on, so their neighbours' counts and shares take in part of that weight."]}, "run_times": {"this_property": ["Our DFT code, r²SCAN single point with density of states, 2 runs (9 atoms, 324 k-points, 1,600-point k-mesh for the density of states): 14 to 16 s each on 16 vCPUs (AMD EPYC).", "Of these, the runs added for the analysis of the shells (methods run: r²SCAN) used 4.3 vCPU-minutes.", "Of these, the runs added for the analysis of the Fermi level (methods run: r²SCAN) used 3.7 vCPU-minutes.", "A calculation may also rest on runs that weren't added for it."]}}